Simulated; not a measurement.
{"formula": "C13H11BrO2", "space_group": "P2_1", "property": "orbital make-up of the electronic states", "method": {"name": "r²SCAN+rVV10, with Löwdin's projections of the states", "program": "our DFT code", "known_error": "In our tests on 61 crystals, our DFT code and VASP agreed within 0.05 eV on a centre and 1 point on a share nine times in ten, but another choice of orbitals often changes a share by 10 to 60% of itself, and typically moves a centre by 0.1 eV, or by 0.3 for an early metal's d and 0.7 for a metal's p."}, "notes": ["Our DFT code projects the states on free atoms' orbitals, made orthogonal by Löwdin's method, and our own script averages over energy, so counts and shares are approximate.", "A shell's centre is the mean energy of the middle 80% of its filled states, over all its element's atoms, and its marks are the means around their 10% and 90% points. Its count includes its share of the bonds, so a formally empty shell has one too.", "What a shell has below the lowest energy that is counted, as in the 2s bands of N, O and F, is left out, so its count can be short.", "Energies are from the valence-band top, and states are counted down to −12 eV. A shell may have gaps between its marks, so its centre is a mean and needn't be a level. Weight in a distant band can pull a mark far out, and the centre too.", "The shares of the highest filled and the lowest empty state are means over any states that are degenerate with them. Those within 0.3 eV can differ, since a flatter band nearby can outweigh that state.", "The rest of the states lies in shells that aren't named, such as most elements' outer s, or in no orbital, as between the atoms.", "These states are calculated without spin–orbit coupling, which would split Br 4p.", "The remaining notes are on the crystal's structure and ground state.", "In a crystal of molecules, the gap in r²SCAN+rVV10 was typically 35 to 45% narrower than by G₀W₀ in our tests."], "values": {"filled_shells": {"C 2p": {"electrons_per_atom": 2.7, "centre_eV": -5.25, "lower_mark_eV": -9.4, "upper_mark_eV": -1.7}, "H 1s": {"electrons_per_atom": 0.7, "centre_eV": -5.61, "lower_mark_eV": -9.8, "upper_mark_eV": -2.9}, "O 2p": {"electrons_per_atom": 4.5, "centre_eV": -4.2, "lower_mark_eV": -8.3, "upper_mark_eV": -0.8}, "Br 4p": {"electrons_per_atom": 5.0, "centre_eV": -2.73, "lower_mark_eV": -5.8, "upper_mark_eV": -1.5}}, "shares_within_0.3_eV_of_the_valence_band_top_percent": {"C 2p": 64, "O 2p": 21, "Br 4p": 9, "H 1s": 4, "the rest": 1}, "shares_within_0.3_eV_of_the_conduction_band_bottom_percent": {"C 2p": 78, "O 2p": 15, "H 1s": 3, "the rest": 4}, "shares_of_the_highest_filled_state_percent": {"C 2p": 72, "O 2p": 14, "Br 4p": 10, "H 1s": 4, "the rest": 1}, "shares_of_the_lowest_empty_state_percent": {"C 2p": 83, "O 2p": 10, "H 1s": 2, "the rest": 4}}, "structure": {"cell": {"a": 7.437, "b": 6.565, "c": 10.635, "beta": 93.07}, "sites": [["C", "2a", 0.0395, 0.0017, 0.3532], ["C", "2a", 0.0413, 0.9741, 0.4905], ["C", "2a", 0.0562, 0.0108, 0.0921], ["C", "2a", 0.0667, 0.0177, 0.9623], ["C", "2a", 0.0894, 0.5202, 0.115], ["C", "2a", 0.1132, 0.4747, 0.7194], ["C", "2a", 0.1124, 0.5, 0.8534], ["C", "2a", 0.2054, 0.0741, 0.2914], ["C", "2a", 0.2223, 0.9522, 0.5603], ["C", "2a", 0.2554, 0.5101, 0.0608], ["C", "2a", 0.2698, 0.4986, 0.9322], ["C", "2a", 0.3743, 0.0655, 0.4992], ["C", "2a", 0.379, 0.0098, 0.3605], ["H", "2a", 0.0824, 0.531, 0.2164], ["H", "2a", 0.1981, 0.0232, 0.9234], ["H", "2a", 0.2006, 0.241, 0.2869], ["H", "2a", 0.207, -0.0027, 0.6582], ["H", "2a", 0.2362, 0.4283, 0.6767], ["H", "2a", 0.2508, 0.7877, 0.5607], ["H", "2a", 0.3536, 0.2298, 0.508], ["H", "2a", 0.4003, 0.4869, 0.8919], ["H", "2a", 0.3957, 0.8453, 0.3491], ["H", "2a", 0.4906, 0.0862, 0.317], ["H", "2a", 0.5033, 0.029, 0.548], ["O", "2a", 0.0991, 0.4656, 0.4536], ["O", "2a", 0.2115, 0.9992, 0.1638], ["Br", "2a", 0.4676, 0.5045, 0.1688]], "relaxed_in": "r²SCAN+rVV10", "starting_structure": "a measured one from the Crystallography Open Database"}, "ground_state": {"method": "r²SCAN+rVV10", "program": "our DFT code", "energy_above_hull_meV_per_atom": 214, "magnetic_order": "none"}, "notes_on_the_results": {"notes": ["The remaining notes are on the crystal's structure and ground state.", "Its volume ends 7% smaller than in the measured structure from which it began. The calculation leaves out thermal and zero-point expansion."]}, "run_times": {"this_property": ["Our DFT code, r²SCAN+rVV10 single point with density of states (54 atoms, 48 k-points, 432-point k-mesh for the density of states): 2.9 min on 16 vCPUs (AMD EPYC)."]}}